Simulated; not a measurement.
{"formula": "CeTaO4", "space_group": "P2_1/c", "property": "refractive index and optical absorption", "method": {"name": "r²SCAN+U by independent particles, moved to HSE06's gap, without excitons, local fields, phonons or spin–orbit coupling", "program": "dft", "known_error": "We have no test on magnets, and in our tests on 54 other crystals with direct gaps over 1.2 eV, it missed the refractive index measured below the gap by 3% on average."}, "notes": ["Spin–orbit coupling, which is left out, splits a partly filled f shell, and may change the gap and this spectrum markedly.", "The onsets share the error of HSE06's gap. We have no test on such magnets, and in our tests on 44 magnetic insulators of 3d metals HSE06 missed the measured gap by 0.7 eV on average.", "Coordinates of k are in the reciprocal axes of the conventional cell.", "The remaining notes are on the crystal's structure and ground state.", "In our tests on UO₂, CeO₂ and CeF₃, the gap in r²SCAN+U was about 1 to 3 eV too narrow (against the measured gaps in Chen and Kaltsoyannis, J. Phys. Chem. C 126, 11426, 2022; Lukens et al., Chemical Science, 2023; and Itoh et al., Journal of Luminescence, 2009).", "r²SCAN+U can choose the wrong magnetic order, or give one to a crystal that really has none."], "caution": "Some of these results are doubtful; see the notes after them.", "structure": {"cell": {"a": 7.667, "b": 5.524, "c": 7.77, "beta": 100.59}, "sites": [["Ce", "4e", 0.1531, 0.2272, 0.3974], ["Ta", "4e", 0.3344, 0.7326, 0.1915], ["O", "4e", 0.1175, 0.518, 0.1694], ["O", "4e", 0.1688, 0.5063, 0.6334], ["O", "4e", 0.3328, 0.658, 0.9456], ["O", "4e", 0.4446, 0.0851, 0.7937]], "relaxed_in": "r²SCAN+U (U = 1 eV on Ce)", "starting_structure": "a measured one from the Crystallography Open Database"}, "values": {"refractive_index_at_long_wavelengths": 2.08, "electronic_permittivity": 4.32, "refractive_index_at_589_nm": 2.13, "refractive_index_at_589_nm_by_polarisation": {"at 24° from a": 2.09, "along b": 2.14, "at 35° from c": 2.15}, "birefringence_at_long_wavelengths": 0.043, "birefringence_at_589_nm": 0.061, "abbe_number": null, "onset_of_direct_absorption_at_1_per_μm_eV": 2.81, "onset_above_band_gap_eV": 0.07, "onset_of_direct_absorption_at_10_per_μm_eV": 6.05, "direct_absorption_at_589_nm_per_μm": 0, "efficiency_of_an_ideal_solar_cell_0.5_μm_thick_by_direct_absorption_percent": 6.5}, "ground_state": {"method": "r²SCAN+U", "program": "dft", "energy_above_hull_meV_per_atom": 0, "magnetic_order": "ferromagnetic", "kind_of_order_is_decided_in_this_method": false}, "notes_on_the_results": {"notes": ["Every transition is moved up by 1.58 eV, which makes the least direct gap 2.75 eV, as in HSE06. That is also its band gap, to within 0.02 eV.", "The transition across r²SCAN+U's least direct gap, at a point near k = (0.49, 0.41, 0), is weak: its Kane energy 2|p|²/m is 0.01 eV, as a mean over polarisations. That is summed over the 2 transitions within about 0.03 eV of the lowest. No transition at that point up to 3.0 eV higher has a mean Kane energy of 1 eV.", "Some polarisation reaches 1 per μm at 2.78 eV, and at 3.30 eV all of them do, a spread of 0.53 eV. The first polarisation lies perpendicular to the ab plane and the last at 28° from a, 62° apart.", "Up to 10 eV, the mean ε₂, smoothed, has peaks of 0.35 at 3.6 eV and 6.5 at 7.7 eV.", "The mean index rises by 0.0507 from 656 to 486 nm, for an Abbe number of 22.3, which doesn't count, since the crystal absorbs at or near those wavelengths.", "Sunlight (AM1.5G) offers 3.7 mA/cm² above the band gap of 2.73 eV, of which a film 500 nm thick on a mirror, with no reflection at its front, absorbs 2.9. With only the radiative loss of a perfect absorber with that gap, a film's efficiency would be 6.5%. That is as uncertain as the absorption near the edge.", "The shift exceeds the gap that it corrects, so the strength of the absorption near the edge is uncertain. Where that absorption is strong, the index is uncertain too, even at long wavelengths. In a magnet one shift for all transitions is crude, and those within an ion's own shell, which colour many such crystals, are missing. r²SCAN+U misplaces the f levels of Ce, so the transitions from or to them are unreliable.", "The remaining notes are on the crystal's structure and ground state.", "The magnetic order is undecided, since the lowest states are too close to rank with confidence."]}, "run_times": {"this_property": ["HSE06 single point with band energies (24 atoms, 24 k-points, bands at 5 k-points, spin-polarised): 27 min on 16 vCPUs (AMD EPYC).", "r²SCAN+U single point with independent-particle optics, 2 runs (24 atoms, 120 k-points, spin-polarised): 2.1 min (1 k-point for the optics, 99 empty bands) and 25 min (139 empty bands) on 16 vCPUs (AMD EPYC).", "Together these used 14 vCPU-hours."]}}